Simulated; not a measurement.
{"formula": "Cu2HgSnTe2Se2", "space_group": "C2", "property": "dielectric response", "method": {"name": "r²SCAN perturbation theory for the field, and r²SCAN+rVV10 finite displacements for the vibrations, at 0 K", "program": "dft", "known_error": "In our tests against measurements, in r²SCAN, electronic permittivities were typically 5% off (81 crystals)."}, "notes": ["HSE06, or a U, can also open a gap in a crystal that is really a metal, and an insulator's response then doesn't apply to it.", "The remaining notes are on the crystal's structure and ground state.", "The ground state's two gaps alone don't show whether spin–orbit coupling has inverted the bands.", "r²SCAN+rVV10 puts Cu's and Ag's filled d levels too high, so such a compound's gap is typically 0.6 to 1.1 eV too narrow, and can close."], "structure": {"cell": {"a": 13.254, "b": 6.028, "c": 6.018, "beta": 116.4}, "sites": [["Cu", "4c", 0.2499, 0, 0.2766], ["Hg", "2a", 0, 0.4976, 0], ["Sn", "2b", 0, 0.0284, 0.5], ["Te", "4c", 0.1451, 0.7609, 0.8873], ["Se", "4c", 0.14, 0.2514, 0.3918]], "relaxed_in": "r²SCAN+rVV10", "starting_structure": "a calculated one from the Open Quantum Materials Database"}, "values": {"static_permittivity": null, "electronic_permittivity": null, "ionic_permittivity": null, "refractive_index": null, "principal_refractive_indices": null, "birefringence": null, "reflectance_below_the_gap": null, "electronic_polarisability_Å3_per_formula_unit": null, "static_permittivity_tensor": null, "electronic_permittivity_tensor": null, "born_charges_e": null, "infrared_active_frequencies_cm-1": null, "permittivity_that_each_adds": null, "other_optical_frequencies_cm-1": null, "highest_polar_longitudinal_frequency_cm-1": null}, "ground_state": {"method": "r²SCAN+rVV10", "program": "dft", "energy_above_hull_meV_per_atom": 23, "magnetic_order": "none"}, "notes_on_the_results": {"notes": ["No permittivity is given. In r²SCAN+rVV10 the crystal has no gap, so it screens a steady field completely.", "The crystal has no gap in r²SCAN+rVV10, and a separate run found one of 0.37 eV in HSE06. Band gap in HSE06, with spin–orbit coupling: 0.24 eV, against 0.37 eV without it."]}}